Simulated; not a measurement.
{"formula": "LiCa2Si3", "space_group": "Pnnm", "property": "surface energy and work function", "of": {"face": "(1 1 0)", "terminations": ["Ca, with Si at 0.22 Å and Ca at 1.49 Å beneath it as cut", "Ca, with Si at 0.99 Å and Li at 1.32 Å beneath it as cut"]}, "method": {"name": "r²SCAN on a slab", "program": "dft", "known_error": "In our r²SCAN tests, work functions were 0.2 eV too low on average and up to 0.7 (37 faces of 16 crystals), and five elements' mean surface energies within 21% of measurement; compounds' are untested."}, "notes": ["The surface stress is rough: in our test on one face of a metal, it went from 0.8 to 1.9 N/m with the mesh and the thickness.", "The cut isn't flat, but goes round some atoms.", "The slab's two sides differ, so its energy and stress are their means, and any pair of numbers is in the order of the terminations.", "The slab is bare and stoichiometric. A learned potential (PET-OMat) chose its cut and starting positions, from which r²SCAN relaxed it, with its middle held. A reconstruction may have been missed, and no other thickness was tried."], "caution": "The crystal's structure or ground state is in some doubt; see the notes after the results.", "values": {"mean_surface_energy_J_per_m2": 0.98, "work_function_eV": [3.2, 3.39], "mean_tensile_surface_stress_averaged_over_directions_N_per_m": 0.6, "outer_atoms_move_out_from_slab_middle_A": [{"Ca": -0.23}, {"Ca": -0.27}]}, "structure": {"cell": {"a": 10.496, "b": 11.23, "c": 4.378}, "sites": [["Li", "4g", 0.1398, 0.2186, 0], ["Ca", "4g", 0.178, 0.9265, 0], ["Ca", "4g", 0.4495, 0.1507, 0], ["Si", "4g", 0.1081, 0.4609, 0], ["Si", "4g", 0.2446, 0.6329, 0], ["Si", "4g", 0.4651, 0.5985, 0]], "relaxed_in": "r²SCAN", "starting_structure": "a measured one from the Crystallography Open Database", "slab": {"atoms": 48, "thickness_A": 15.3, "surface_cell": {"a": 4.38, "b": 15.37, "gamma": 90.0}}}, "ground_state": {"method": "r²SCAN", "program": "dft", "energy_above_hull_meV_per_atom": 0, "magnetic_order": "none"}, "notes_on_the_results": {"notes": ["The cut breaks 16.3 Ca–Si (2.96 to 3.37 Å), 4.5 Li–Ca (3.31 to 3.34 Å), 3.0 Si–Si (2.33 to 2.41 Å) and 1.5 Li–Si (2.74 Å) bonds per nm², besides 8.9 Li–Ca (3.71 to 3.73 Å) contacts, for the two new faces together.", "The remaining notes are on the crystal's structure and ground state.", "Learned potentials relaxed some other structures of this formula and put them higher, and DFT didn't calculate them, so one may still be lower."]}, "run_times": {"this_property": ["The learned potential PET-OMat, first guess at the structure, which DFT may not use (24 atoms): 9 s on 4 vCPUs (AMD EPYC).", "The learned potential PET-OMat, screening and relaxations of candidate slabs, 3 runs (at most 112 atoms): from 63 s (1 face) to 9.5 min (14 faces) on 16 vCPUs (AMD EPYC), summing to 13 min.", "r²SCAN relaxation in a fixed cell, 5 runs (cell with vacuum): from 31 s (24 atoms, 36 k-points, 4 steps) to 85 s (48 atoms, 20 k-points, 7 steps) on 16 vCPUs (AMD EPYC), summing to 4.5 min.", "r²SCAN single point, 9 runs: from 25 s (24 atoms, 455 k-points) to 83 s (48 atoms, 52 k-points, cell with vacuum) on 16 vCPUs (AMD EPYC), summing to 6.3 min.", "Together these used 6.3 vCPU-hours.", "These runs were for 5 cuts of its faces together."]}}